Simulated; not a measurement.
{"formula": "Sr3Mn2TaO9", "space_group": "P-3m1", "property": "electronic permittivity and Born charges", "method": {"name": "HSE06 perturbation theory, with the ions held, on the structure from r²SCAN+U (U = 1.7 eV on Mn), in its magnetic order and averaged over that order's domains", "program": "dft", "known_error": "In our tests of HSE06 on 15 magnetic insulators, beside four in which it gave no value or didn't finish, the electronic permittivity was typically 6% from the measured one, and no crystal's mean error was much over 10%, except in two compounds of Eu, whose values were 20 and 51% too high."}, "notes": ["The indices and the reflectance, at normal incidence, hold well below the gap and above the vibrations, and the polarisability is by Clausius and Mossotti's relation. A single permittivity is a mean over directions, and the single index and the reflectance follow from the mean electronic permittivity. The principal indices are listed lowest first, and the birefringence is their spread.", "Tensors have x along a and y in the plane of a and b, and a Born tensor is that of the atom at its site's listed position, with a row for each direction of the field. An element's sites are numbered in the structure's order.", "The structure's stability wasn't tested in HSE06.", "The values leave out spin–orbit coupling.", "The remaining notes are on the crystal's structure and ground state.", "In our tests on oxides, the gap in r²SCAN with a U missed measured ones by 0.5 eV on average, and was about as often too wide as too narrow.", "r²SCAN+U can choose the wrong magnetic order, or give one to a crystal that really has none."], "caution": "Some of these results are doubtful; see the notes after them.", "values": {"electronic_permittivity": 7.44, "refractive_index": 2.73, "principal_refractive_indices": [2.678, 2.753, 2.753], "birefringence": 0.075, "reflectance_below_the_gap": 0.215, "electronic_polarisability_Å3_per_formula_unit": 29.3, "electronic_permittivity_tensor": [[7.58, 0, 0], [0, 7.58, 0], [0, 0, 7.17]], "born_charges_e": [{"site": "Sr1", "mean": 2.43, "tensor": [[2.57, 0, 0], [0, 2.57, 0], [0, 0, 2.17]]}, {"site": "Sr2", "mean": 2.61, "tensor": [[2.56, 0, 0], [0, 2.56, 0], [0, 0, 2.72]]}, {"site": "Mn", "mean": 3.68, "tensor": [[4.03, 0, 0], [0, 4.03, 0], [0, 0, 3.0]]}, {"site": "Ta", "mean": 8.88, "tensor": [[7.99, 0, 0], [0, 7.99, 0], [0, 0, 10.65]]}, {"site": "O1", "mean": -1.02, "tensor": [[-1.58, 0, 0], [0, -1.66, -0.07], [0, 2.43, 0.18]]}, {"site": "O2", "mean": -3.47, "tensor": [[-3.83, 1.19, -1.81], [1.19, -2.46, 1.05], [-2.65, 1.53, -4.13]]}]}, "structure": {"cell": {"a": 5.527, "c": 6.793}, "sites": [["Sr", "1a", 0, 0, 0], ["Sr", "2d", "1/3", "2/3", 0.3197], ["Mn", "2d", "1/3", "2/3", 0.8409], ["Ta", "1b", 0, 0, 0.5], ["O", "3e", 0.5, 0, 0], ["O", "6i", 0.1676, 0.8324, 0.6683]], "relaxed_in": "r²SCAN+U (U = 1.7 eV on Mn)", "starting_structure": "a calculated one from the Alexandria database"}, "ground_state": {"method": "r²SCAN+U", "program": "dft", "energy_above_hull_meV_per_atom": 0, "magnetic_order": "antiferromagnetic"}, "notes_on_the_results": {"notes": ["Where the gap without exact exchange is narrow or closed, as it is here, HSE06's electronic permittivity can be far off.", "The remaining notes are on the crystal's structure and ground state.", "In its magnetic order, a distortion strains the crystal by up to 2.6% and shifts atoms by up to 0.06 Å, which is averaged out in the structure that is given."]}, "run_times": {"this_property": ["HSE06 single point (30 atoms, 24 k-points, spin-polarised): 53 s on 16 vCPUs (AMD EPYC).", "HSE06 DFPT permittivity and Born charges with their ground state (30 atoms, 24 k-points, further k-points of its own for the field's response, spin-polarised): 20 min on 32 vCPUs (AMD EPYC).", "Together these used 11 vCPU-hours."]}}